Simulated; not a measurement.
{"formula": "K2NiTe2", "space_group": "Immm", "property": "band gap", "method": {"name": "HSE06, without phonons or spin–orbit coupling, but for the values that name the coupling", "program": "dft", "known_error": "In our tests on eight compounds of Cr, Fe, Co or Ni without moments, HSE06's gap was always wider than the measured one, by 0.5 to 2.3 eV, about as much as it lay above plain r²SCAN's."}, "notes": ["HSE06's band edges were sought on its k-mesh, at points where the ground state's bands lie at or near their edges, and where its own levels pointed to a narrower gap. So a place that symmetry doesn't fix is usually taken from those bands, and is only rough.", "The change that spin–orbit coupling makes to the gap is from HSE06 made self-consistent with it.", "Coordinates of k are in the reciprocal axes of the conventional cell."], "caution": "The crystal's structure or ground state is in some doubt; see the notes after the results.", "values": {"band_gap_eV": 1.28, "gap_type": "indirect", "valence_top_at": "Γ", "conduction_bottom_at": "near k = (0.26, 0.5, 0)", "least_direct_gap_eV": 2.24, "least_direct_gap_at": "near k = (0.26, 0.5, 0)", "band_gap_with_spin_orbit_eV": 1.15, "least_direct_gap_with_spin_orbit_eV": 2.19}, "structure": {"cell": {"a": 3.821, "b": 7.837, "c": 10.192}, "sites": [["K", "4i", 0, 0, 0.3013], ["Ni", "2b", 0, 0.5, 0.5], ["Te", "4g", 0, 0.2124, 0]], "relaxed_in": "r²SCAN+rVV10", "starting_structure": "a calculated one, made by putting other elements into a structure from the Materials Project or the Crystallography Open Database and relaxing it with the learned potential PET-OMat"}, "ground_state": {"method": "r²SCAN+rVV10", "program": "dft", "energy_above_hull_meV_per_atom": 36, "band_gap_eV": 0.61, "band_gap_with_spin_orbit_eV": 0.61, "magnetic_order": "none"}, "notes_on_the_results": {"notes": ["The remaining notes are on the crystal's structure and ground state.", "Learned potentials relaxed some other structures of this formula and put them higher, and DFT didn't calculate them, so one may still be lower."]}, "run_times": {"this_property": ["HSE06 single point with band energies, 2 runs (5 atoms): 10 s (45 k-points, bands at 2 k-points) and 35 s (135 k-points, bands at 9 k-points) on 16 vCPUs (Intel Xeon).", "HSE06+SOC single point with band energies (5 atoms, 45 k-points, bands at 2 k-points): 63 s on 16 vCPUs (Intel Xeon).", "Together these used 29 vCPU-minutes."]}}